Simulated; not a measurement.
{"formula": "C2H6CdO6", "space_group": "P2_1/c", "property": "relaxed structure and formation energy", "method": {"name": "r²SCAN+rVV10", "program": "dft", "known_error": "On molecular and organic crystals with hydrogen in our tests, none with a Hubbard U, it put 14 formation energies 0.1 eV per atom below their measured enthalpies, and made volumes 5% too small, on average. Its competing phases and elements may have used any of our builds. Put on one zero, their energies agreed within 0.13 meV per atom in nine of ten, but about one magnetic run in fifty ended in another state."}, "notes": ["The hull is built from a list of measured and predicted phases of these elements, in the same method. Most of those were relaxed by a learned potential and then loosely by DFT, which in a few left the potential's cell as it was.", "The formation energy leaves out zero-point energy, which matters with so much hydrogen.", "An organic compound can lie far above the hull and still keep, since its bonds change only over high barriers.", "The groups are judged by their atoms' distances, and leave out bonds to metals.", "A label such as Cd1 counts that element's sites, in the structure's order.", "The formation energy is relative to hcp Cd, H₂ molecules, graphite and O₂ molecules.", "Our list of phases has no other structure of this formula, so none was compared.", "The gap in r²SCAN+rVV10 is typically 20 to 30% too narrow, by our tests."], "structure": {"cell": {"a": 8.921, "b": 7.208, "c": 9.662, "beta": 97.39}, "sites": [["Cd", "2a", 0, 0, 0], ["Cd", "2d", 0.5, 0, 0.5], ["H", "4e", 0.0493, 0.1508, 0.2792], ["H", "4e", 0.1679, 0.0402, 0.6253], ["H", "4e", 0.2095, 0.1002, 0.2335], ["H", "4e", 0.2606, 0.6323, 0.4482], ["H", "4e", 0.3, 0.0783, 0.9763], ["H", "4e", 0.4157, 0.7655, 0.7539], ["C", "4e", 0.1647, 0.5977, 0.076], ["C", "4e", 0.4744, 0.1774, 0.2012], ["O", "4e", 0.0545, 0.7012, 0.0909], ["O", "4e", 0.1061, 0.1378, 0.1987], ["O", "4e", 0.2309, 0.5051, 0.4182], ["O", "4e", 0.2716, 0.6425, 0.0085], ["O", "4e", 0.4069, 0.0702, 0.275], ["O", "4e", 0.4228, 0.2242, 0.0786]], "relaxed_in": "r²SCAN+rVV10", "before_relaxation": {"source": "a calculated one from the Materials Project", "space_group": "P2_1/c", "cell": {"a": 8.949, "b": 7.304, "c": 9.754, "beta": 97.32}, "sites": [["Cd", "2a", 0, 0, 0], ["Cd", "2d", 0.5, 0, 0.5], ["H", "4e", 0.0445, 0.1544, 0.2776], ["H", "4e", 0.1688, 0.0346, 0.6262], ["H", "4e", 0.2054, 0.1042, 0.2334], ["H", "4e", 0.2652, 0.6295, 0.4566], ["H", "4e", 0.3017, 0.0811, 0.9841], ["H", "4e", 0.4267, 0.7476, 0.7455], ["C", "4e", 0.1667, 0.6024, 0.079], ["C", "4e", 0.4675, 0.1895, 0.2073], ["O", "4e", 0.0562, 0.7047, 0.0935], ["O", "4e", 0.1017, 0.1386, 0.1982], ["O", "4e", 0.2352, 0.504, 0.4265], ["O", "4e", 0.2752, 0.6482, 0.0139], ["O", "4e", 0.4014, 0.0789, 0.2788], ["O", "4e", 0.4179, 0.233, 0.0844]]}}, "values": {"formation_energy_eV_per_atom": -1.065, "energy_above_hull_meV_per_atom": 91, "cohesive_energy_eV_per_atom": 4.26, "band_gap_eV": 5.23, "gap_is_direct": true, "least_direct_gap_eV": 5.23, "density_g_per_cm3": 2.57, "volume_Å3_per_atom": 10.27, "magnetic_order": "none", "covalent_groups_of_non_metals_per_formula_unit": {"H2O": 2, "CHO2": 2}, "dimensions_of_bonding": 3, "is_polar": false, "nearest_neighbours_Å": {"H–O": 0.98, "H–C": 1.1, "C–O": 1.26, "Cd–O": 2.26}, "neighbours": {"Cd1 and Cd2": "6 O at 2.26 to 2.35 Å [CdO₆ octahedron, angles 85 to 95°]", "H1, H4 and H5": "1 O at 0.98 to 0.99 Å, facing 1 O at 1.69 to 1.73 Å (O–H···O 167 to 180°)", "H2 and H6": "1 C at 1.10 Å", "H3": "1 O at 0.98 Å, facing 1 O at 1.77 Å (O–H···O 168°)", "C1 and C2": "1 H at 1.10 Å and 2 O at 1.26 to 1.27 Å (O–C–O 124°)", "O1, O4, O5 and O6": "1 C at 1.26 to 1.27 Å and 1 Cd at 2.27 to 2.35 Å (C–O–Cd 117 to 130°)", "O2 and O3": "2 H at 0.98 to 0.99 Å (106 to 108° apart) and 1 Cd at 2.26 to 2.30 Å"}, "lowest_mixture_of_other_formulas": [{"formula": "H2O", "space_group": "R-3", "share_of_atoms": 0.6, "formation_energy_eV_per_atom": -1.067, "structure_is_from": "the Materials Project"}, {"formula": "CdCO3", "space_group": "R-3c", "share_of_atoms": 0.333, "formation_energy_eV_per_atom": -1.547, "structure_is_from": "the Materials Project"}, {"formula": "C", "share_of_atoms": 0.067}], "energy_above_that_mixture_meV_per_atom": 91}, "notes_on_the_results": {"notes": ["DFT reaches this structure both by itself and after a learned potential has taken the relaxation's first steps. No distortion of lower symmetry was looked for, except any that an order of spins or orbitals brings, so the crystal may be unstable against one.", "The relaxed crystal is itself among the listed phases, one from the Materials Project, and the Materials Project or the COD lists a sample in its space group.", "No moments survive from a start with parallel spins.", "The band gap is direct, at Γ."]}, "run_times": {"relaxation_and_ground_state": ["The learned potential PET-MAD, first guess at the structure, which DFT may not use (60 atoms): 25 s on 4 vCPUs (AMD EPYC).", "r²SCAN+rVV10 single point, 3 runs (60 atoms): from 15 s (18 k-points, spin-polarised) to 19 s (75 k-points) on 16 vCPUs (AMD EPYC), summing to 49 s.", "r²SCAN+rVV10 relaxation, 2 runs (60 atoms): 17 s (12 k-points, 6 steps) and 25 s (18 k-points, 9 steps) on 16 vCPUs (AMD EPYC).", "r²SCAN+rVV10 single point with band energies, 2 runs (60 atoms, 18 k-points): 16 s (bands at 21 k-points) and 30 s (bands at 68 k-points) on 16 vCPUs (AMD EPYC).", "Together these used 38 vCPU-minutes."]}}